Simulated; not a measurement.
{"material": "amorphous Ta₇₆Ni₁₂Si₁₂", "nominal_atomic_percent": {"Ni": 12.0, "Si": 12.0, "Ta": 76.0}, "how_its_cells_were_made": "The learned potential PET-MAD-S 1.6 cooled 6 melts of about 100 atoms (starting temperature 3000 to 3400 K) at 33 to 38 K/ps, with its pressure corrected to DFT's, to 45% of their starting temperature, and then to 300 K in a few ps. VASP, in r²SCAN at one k-point, without spin, then relaxed each glass's atoms and volume at 0 K. So fast a quench leaves more disorder than a real glass has, and the composition may really crystallise or unmix.", "cell": "Number 3 of 6. One cell's values scatter about the glass's.", "atoms_in_the_cell": {"Ni": 12, "Si": 12, "Ta": 76}, "structure": {"method": "A learned potential's quench, relaxed in r²SCAN by VASP.", "cubic_cell_side_angstrom": 11.909, "positions_angstrom": {"Ni": [[1.55, 11.73, 2.73], [8.57, 10.27, 4.69], [5.13, 3.59, 2.95], [0.22, 8.38, 6.86], [10.08, 6.39, 5.56], [5.88, 6.92, 5.05], [11.63, 5.98, 7.27], [7.8, 5.42, 5.47], [1.34, 4.87, 3.57], [3.89, 10.28, 5.11], [5.24, 7.81, 2.64], [9.98, 7.9, 7.85]], "Si": [[4.9, 0.71, 9.32], [1.32, 11.21, 0.6], [7.38, 10.27, 7.24], [0.84, 2.03, 9.0], [2.71, 6.56, 11.35], [5.51, 4.41, 5.34], [11.29, 6.15, 9.42], [10.05, 8.1, 1.24], [3.11, 2.56, 3.04], [8.3, 9.54, 11.65], [9.54, 1.59, 7.15], [3.85, 8.01, 4.58]], "Ta": [[0.08, 6.85, 11.9], [10.86, 3.52, 8.42], [9.22, 5.71, 1.31], [0.59, 2.27, 3.53], [1.5, 6.61, 5.45], [11.04, 0.45, 1.71], [1.78, 6.87, 8.89], [6.14, 3.24, 9.75], [7.2, 7.55, 0.84], [1.97, 9.03, 11.4], [3.76, 5.56, 3.61], [7.05, 3.9, 0.78], [9.1, 9.98, 9.27], [5.1, 1.69, 5.05], [3.89, 11.44, 11.69], [0.21, 1.62, 6.39], [6.72, 5.62, 3.1], [9.19, 10.24, 2.31], [0.29, 9.35, 2.08], [3.8, 6.04, 6.74], [6.24, 10.45, 10.08], [5.1, 11.51, 6.97], [1.0, 4.32, 10.58], [10.95, 10.13, 11.56], [10.72, 8.67, 4.88], [3.46, 10.17, 9.13], [8.9, 5.57, 8.19], [5.4, 8.63, 6.97], [1.04, 10.91, 6.98], [2.48, 0.44, 4.84], [3.93, 4.84, 9.81], [4.65, 3.12, 7.55], [6.26, 5.68, 7.66], [7.09, 5.69, 10.58], [9.22, 2.49, 1.31], [6.16, 9.79, 4.23], [9.46, 7.42, 10.65], [7.59, 0.52, 5.61], [2.24, 4.6, 1.16], [7.5, 0.61, 8.59], [2.81, 1.13, 7.51], [1.88, 1.78, 0.85], [4.46, 2.73, 0.7], [4.92, 5.7, 0.68], [7.25, 8.0, 9.05], [11.44, 11.44, 4.37], [11.69, 4.24, 5.52], [4.48, 7.5, 9.4], [8.79, 0.11, 11.54], [7.4, 2.94, 3.82], [7.59, 0.51, 2.64], [3.07, 2.28, 10.21], [8.5, 7.65, 3.42], [1.39, 11.63, 9.96], [8.71, 2.59, 9.85], [4.64, 8.55, 0.01], [9.6, 4.63, 3.75], [10.01, 4.58, 10.97], [6.33, 10.42, 1.27], [10.68, 0.27, 9.08], [1.49, 9.37, 4.41], [4.61, 0.42, 2.5], [11.29, 1.88, 11.2], [1.77, 4.17, 7.81], [9.87, 1.79, 4.39], [7.51, 3.15, 6.8], [2.69, 3.44, 5.43], [9.99, 10.91, 6.75], [8.04, 7.91, 6.25], [11.57, 6.62, 3.01], [2.46, 7.38, 1.99], [6.35, 1.1, 11.64], [11.9, 9.14, 9.19], [3.45, 9.87, 2.31], [2.71, 8.7, 6.94], [11.51, 3.96, 1.47]]}}, "density": {"method": "The volume that VASP's r²SCAN gave after the learned potential's quench.", "known_error": "Against 31 measured amorphous metals it was 3% high on average, and its root-mean-square error in a change was 9%.", "g_per_cm3": 14.5}, "resistivity": {"method": "Calculated by the Kubo–Greenwood formula, in r²SCAN without spin, by our plane-wave PAW DFT code, at 500 eV on a shifted 3×3×3 mesh. The formula's delta function is broadened to a half-width of 0.1 eV at 1/e of its height. The conductivity is averaged over the axes. The structure is VASP's relaxed one, with no thermal motion, so the temperature enters only by the Fermi function. Spin–orbit coupling, localisation beyond the cell, and a real sample's impurities, voids and surfaces are left out.", "known_error": "It narrowly missed our bar on 93 measured amorphous metals with under 40% of Mn, Fe and Co. It was about 10% low on average, and the root-mean-square error of the logarithm was 26% (32% among films), against 53% for one constant. By a split made afterwards, the 71 that are based on transition metals give 21% against 28%, with 83% of clearly different pairs in the right order, where our bar is 85%. All ten that measure over 300 µΩ cm came out at 0.4 to 0.7 of that. Only one of the 93 held nitrogen, and none was a boride or phosphide of an early transition metal.", "at_300_k_microohm_cm": 172.0, "at_other_broadenings_microohm_cm": {"0.05 eV": 176.0, "0.2 eV": 169.0, "0.4 eV": 158.0}, "notes_on_the_results": {"cautions": ["Among the checked alloys that were calculated at 100 to 200 µΩ cm, one constant did as well as this method (22%), so a small difference from another such alloy may not be real."]}}, "density_of_states": {"method": "Our sums over the same levels, in r²SCAN without spin, by our plane-wave PAW DFT code, each broadened by exp(−x²/s²) with s = 0.15 eV, and counting both spins.", "known_error": "It wasn't checked against measurements. A measured Sommerfeld coefficient is larger than the bare one, by the electrons' coupling to vibrations and spins.", "at_the_fermi_level_per_ev_and_atom": 0.72}, "run_times": ["r²SCAN ground state and Kubo–Greenwood sums in our DFT code (100 atoms): 299 s on 16 vCPUs (AMD EPYC)."]}